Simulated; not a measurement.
{"formula": "ZnPuF5", "space_group": "C2/c", "property": "relaxed structure and formation energy", "method": {"name": "r²SCAN+U (U = 1 eV on Pu)", "program": "dft", "known_error": "On 18 oxides and halides of Np and Pu in our tests, each left out of the fit of its elements' energies, it missed measured formation enthalpies by 0.04 eV per atom on average, but, partly against estimated enthalpies, it put some halides 0.05 to 0.27 too low."}, "notes": ["A learned potential took the relaxation's first steps, and DFT finished it. No distortion of lower symmetry was looked for, except any that an order of spins or orbitals brings, so the crystal may be unstable against one.", "The values with spin–orbit coupling rest on a further run, with no atom moved and the spins started along c. All the others leave it out.", "The hull is built from a list of measured and predicted phases of these elements, in the same method. Most of those were relaxed by a learned potential and then loosely by DFT, which in a few left the potential's cell as it was.", "The energies of the metals with a U, and of O₂, F₂ and Cl₂, each have a shift that is fitted to measured formation enthalpies.", "The density takes Pu's mass number as 244.", "A label such as F1 counts that element's sites, in the structure's order.", "The formation energy is relative to hcp Zn, Pu's fitted energy and F₂'s fitted energy.", "Our list of phases has no other structure of this formula, so none was compared.", "The moments on plutonium are the spins alone, without the orbital moment, which opposes the spin and is usually as large or larger. The real moments on plutonium, and their order, may be quite different, or they may vanish. With five 5f electrons plutonium's real moment is about 1 μB at most, and with six it is zero, so a larger spin here doesn't mean a larger real moment.", "Plutonium has no stable isotope, so this crystal is radioactive.", "The formation energy isn't corrected for spin–orbit coupling.", "In our tests on NpO₂ and PuO₂, the gap in r²SCAN+U was 0.9 to 1.4 eV too narrow (against the measured gaps in McCleskey et al., J. Appl. Phys. 113, 013515, 2013).", "With spin–orbit coupling a gap in r²SCAN+U is usually too narrow, so it needn't be nearer the real one than the gap without.", "r²SCAN+U can choose the wrong magnetic order, or give one to a crystal that really has none."], "caution": "Some of these results are doubtful; see the notes after them.", "values": {"formation_energy_eV_per_atom": -3.435, "energy_above_hull_meV_per_atom": 98, "band_gap_eV": 2.14, "gap_is_direct": true, "least_direct_gap_eV": 2.14, "density_g_per_cm3": 6.08, "volume_Å3_per_atom": 15.78, "magnetic_order": "antiferromagnetic", "kind_of_order_is_decided_in_this_method": false, "net_moment_μB_per_formula_unit": 0.0, "band_gap_with_spin_orbit_eV": 1.94, "dimensions_of_bonding": 3, "is_polar": false, "nearest_neighbours_Å": {"Zn–F": 1.96, "Pu–F": 2.24}, "neighbours": {"Zn": "6 F (2 at 1.96, 2 at 2.06 and 2 at 2.07 Å) [ZnF₆ octahedron, angles 81 to 99°]", "Pu": "7 F at 2.24 to 2.44 Å [distorted PuF₇ pentagonal bipyramid]", "F1": "2 Zn at 2.06 Å (146° apart) and 1 Pu at 2.40 Å", "F2": "1 Zn at 2.07 Å and 2 Pu at 2.37 and 2.44 Å", "F3": "1 Zn at 1.96 Å and 1 Pu at 2.24 Å"}, "shortest_distances_of_other_pairs_Å": {"Zn–Pu": 3.59, "Zn–Zn": 3.94}, "lowest_mixture_of_other_formulas": [{"formula": "PuF3", "space_group": "P6_3cm", "share_of_atoms": 0.571, "formation_energy_eV_per_atom": -4.229, "structure_is_by_analogy": true}, {"formula": "ZnF2", "space_group": "P4_2/mnm", "share_of_atoms": 0.429, "formation_energy_eV_per_atom": -2.605, "structure_is_from": "the Materials Project"}], "energy_above_that_mixture_meV_per_atom": 98}, "structure": {"cell": {"a": 9.261, "b": 6.7, "c": 7.883, "beta": 115.42}, "sites": [["Zn", "4a", 0, 0, 0], ["Pu", "4e", 0, 0.4481, 0.25], ["F", "4e", 0, 0.09, 0.25], ["F", "8f", 0.0151, 0.3061, 0.9733], ["F", "8f", 0.2329, 0.0281, 0.6225]], "relaxed_in": "r²SCAN+U (U = 1 eV on Pu)", "before_relaxation": {"source": "a calculated one from the Alexandria database", "space_group": "C2/c", "cell": {"a": 9.326, "b": 6.815, "c": 7.921, "beta": 115.21}, "sites": [["Zn", "4a", 0, 0, 0], ["Pu", "4e", 0, 0.4509, 0.25], ["F", "4e", 0, 0.0953, 0.25], ["F", "8f", 0.0114, 0.3075, 0.971], ["F", "8f", 0.2363, 0.0237, 0.6233]]}}, "notes_on_the_results": {"notes": ["The lowest orders that were compared lie within 1 meV per magnetic atom of each other, so in this method the crystal would order only below about 10 K, if at all, unless other pairs of spins couple more strongly.", "Through its 6 F, Zn shares edges with 2 Pu, and corners with 2 Zn (Zn–F–Zn 146°) and 4 Pu. Through its 7 F, Pu shares edges with 2 Zn and 2 Pu, and corners with 4 Zn.", "The magnetic order is undecided, since the lowest states are too close to rank with confidence.", "The gap depends on the order: in r²SCAN+U and on the same k-points, another state, with a net moment of 5.0 μB per formula unit, has a gap that is 0.10 eV narrower.", "Occupations of the f shells' natural orbitals, out of 1 for each spin, with U = 1 eV on Pu: Pu, majority 0.99 × 5, 0.06, 0.04 and minority 0.04, 0.03 × 2, 0.02 × 2, 0.01 × 2. These 5f orbitals are found without spin–orbit coupling, which would mix them, so the real states are combinations of them.", "The electrons with a U may settle in several states, and this is the lowest that a search found in this cell.", "The band gap is direct, at the zone-boundary point k = (0.5, 0.5, 0). The valence bands are as high at Γ, to within 0.01 eV. Here k is in the reciprocal axes of the conventional cell."]}, "run_times": {"relaxation_and_ground_state": ["The learned potential PET-OMat, first guess at the structure, which DFT may not use (14 atoms): 9 s on 4 vCPUs (Intel Xeon).", "r²SCAN+U single point, 9 runs (14 atoms, spin-polarised): from 35 s (60 k-points, light settings) to 71 s (48 k-points) on 4 vCPUs (Intel Xeon), summing to 6.6 min.", "r²SCAN+U single point, 10 runs (spin-polarised): from 12 s (28 atoms, 24 k-points, light settings) to 1.9 min (14 atoms, 196 k-points) on 16 vCPUs, summing to 5.1 min.", "r²SCAN+U search for the lowest filling of the orbitals, 2 runs (14 atoms, spin-polarised, light settings): 20 s (12 k-points) and 23 s (15 k-points) on 4 vCPUs (Intel Xeon).", "r²SCAN+U relaxation (14 atoms, 48 k-points, spin-polarised, 10 steps): 75 s on 16 vCPUs (Intel Xeon).", "r²SCAN+U single point with band energies, 2 runs (14 atoms, 196 k-points, spin-polarised): 68 s (bands at 107 k-points) and 72 s (bands at 44 k-points) on 16 vCPUs (Intel Xeon).", "r²SCAN+U single point with band energies (14 atoms, 32 k-points, bands at 12 k-points, spin-polarised): 55 s on 4 vCPUs (Intel Xeon).", "r²SCAN+U+SOC single point with band energies, 2 runs (14 atoms, 32 k-points): 80 s (bands at 12 k-points) and 4.8 min (with a search for the band edges over many further k-points) on 16 vCPUs (AMD EPYC).", "Together these used 4.5 vCPU-hours."]}}